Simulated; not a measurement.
{"series": "A molecule parts over two of the surface's atoms (the etchant: HX; the proton's relay: none; the surface: bare GaP(110); the earlier steps: 2 × HX on one Ga; the atoms to which its halves are drawn: Ga and P)", "what_changes": "the halogen X", "about": "These values are gathered from the members' own records, and the series may have further members that aren't given here. A pair of members is compared in the methods that have both. The methods disagree on it if two put it in opposite orders, each by more than any stated margin, and it's otherwise too close to tell if one is within that margin. Signs are counted likewise. A percentage is null where the mean size is within the margin. Agreement between methods doesn't show that they're right.", "quantities": [{"quantity": "the barrier from the lowest earlier minimum on the surface to the saddle, in eV", "methods_and_checks": ["Plane-wave PAW DFT on slabs in the DFT code, with no zero-point terms. A learned potential proposed the structures, r²SCAN+rVV10 converged them, and any other method is a single point on those. This sort of step hasn't been checked against measurements. Where 17 saddles from the same search were set against experiments, mostly for small molecules on silicon and metals, r²SCAN+rVV10's energy from the gas was off by 0.38 eV on average (70% of their mean size), and too low in 16. RPBE has no dispersion term, so can put a state that dispersion binds, as it does a large adsorbed molecule, far too high. The methods' agreement is therefore also counted without it."], "members": [{"member": "F", "note": "Its own record lists a doubt. On its path the gas has already split at other atoms by intermediate 1, at -1.43 eV in r²SCAN+rVV10, and the way on to the named cation is uphill. In its path's product the new halogen also bridges to a second cation, Ga51.", "r²SCAN+rVV10": 0.54, "HSE06-D3(BJ)": 0.61, "rev-vdW-DF2": 0.52, "RPBE": 0.64, "ωB97M-V": 0.5}, {"member": "Cl", "note": "On its path the gas has already split at other atoms by intermediate 1, at -1.93 eV in r²SCAN+rVV10, and the way on to the named cation is uphill. In its path's product the new halogen also bridges to a second cation, Ga52.", "r²SCAN+rVV10": 1.29, "HSE06-D3(BJ)": 1.35, "rev-vdW-DF2": 1.16, "RPBE": 1.12, "ωB97M-V": 1.24}, {"member": "Br", "note": "Only a later part of the step has a saddle. On its path the gas has already split at other atoms by the path's start, at -1.14 eV in r²SCAN+rVV10, and the way on to the named cation is uphill. In its path's product the new halogen also bridges to a second cation, Ga52."}], "agreement": {"margin": 0.03, "all methods but RPBE": {"on_each_member's_sign": {"agree": 2, "disagree": 0}, "on_each_pair's_order": {"agree": 1, "disagree": 0}}, "all methods": {"on_each_member's_sign": {"agree": 2, "disagree": 0}, "on_each_pair's_order": {"agree": 1, "disagree": 0}}, "HSE06-D3(BJ) against r²SCAN+rVV10": {"on_each_member's_sign": {"agree": 2, "disagree": 0}, "on_each_pair's_order": {"agree": 1, "disagree": 0}, "mean_difference": 0.065, "mean_absolute_difference_as_percent_of_the_mean_size": 7.1, "mean_absolute_difference_in_changes_between_members_as_percent_of_their_mean_size": 1.3}, "rev-vdW-DF2 against r²SCAN+rVV10": {"on_each_member's_sign": {"agree": 2, "disagree": 0}, "on_each_pair's_order": {"agree": 1, "disagree": 0}, "mean_difference": -0.075, "mean_absolute_difference_as_percent_of_the_mean_size": 8.2, "mean_absolute_difference_in_changes_between_members_as_percent_of_their_mean_size": 14.7}, "ωB97M-V against r²SCAN+rVV10": {"on_each_member's_sign": {"agree": 2, "disagree": 0}, "on_each_pair's_order": {"agree": 1, "disagree": 0}, "mean_difference": -0.045, "mean_absolute_difference_as_percent_of_the_mean_size": 4.9, "mean_absolute_difference_in_changes_between_members_as_percent_of_their_mean_size": 1.3}, "RPBE against r²SCAN+rVV10": {"on_each_member's_sign": {"agree": 2, "disagree": 0}, "on_each_pair's_order": {"agree": 1, "disagree": 0}, "mean_difference": -0.035, "mean_absolute_difference_as_percent_of_the_mean_size": 14.8, "mean_absolute_difference_in_changes_between_members_as_percent_of_their_mean_size": 36.0}}}, {"quantity": "the largest rise on the whole way from the reactants to the products, any desorption included, in eV", "methods_and_checks": ["Plane-wave PAW DFT on slabs in the DFT code, with no zero-point terms. A learned potential proposed the structures, r²SCAN+rVV10 converged them, and any other method is a single point on those. This sort of step hasn't been checked against measurements. Where 17 saddles from the same search were set against experiments, mostly for small molecules on silicon and metals, r²SCAN+rVV10's energy from the gas was off by 0.38 eV on average (70% of their mean size), and too low in 16. RPBE has no dispersion term, so can put a state that dispersion binds, as it does a large adsorbed molecule, far too high. The methods' agreement is therefore also counted without it."], "members": [{"member": "F", "note": "Its own record lists a doubt. On its path the gas has already split at other atoms by intermediate 1, at -1.43 eV in r²SCAN+rVV10, and the way on to the named cation is uphill. In its path's product the new halogen also bridges to a second cation, Ga51.", "r²SCAN+rVV10": 0.54, "HSE06-D3(BJ)": 0.61, "rev-vdW-DF2": 0.52, "RPBE": 0.64, "ωB97M-V": 0.5}, {"member": "Cl", "note": "On its path the gas has already split at other atoms by intermediate 1, at -1.93 eV in r²SCAN+rVV10, and the way on to the named cation is uphill. In its path's product the new halogen also bridges to a second cation, Ga52.", "r²SCAN+rVV10": 1.29, "HSE06-D3(BJ)": 1.35, "rev-vdW-DF2": 1.16, "RPBE": 1.12, "ωB97M-V": 1.24}, {"member": "Br", "note": "Only a later part of the step has a saddle. On its path the gas has already split at other atoms by the path's start, at -1.14 eV in r²SCAN+rVV10, and the way on to the named cation is uphill. In its path's product the new halogen also bridges to a second cation, Ga52."}], "agreement": {"margin": 0.03, "all methods but RPBE": {"on_each_member's_sign": {"agree": 2, "disagree": 0}, "on_each_pair's_order": {"agree": 1, "disagree": 0}}, "all methods": {"on_each_member's_sign": {"agree": 2, "disagree": 0}, "on_each_pair's_order": {"agree": 1, "disagree": 0}}, "HSE06-D3(BJ) against r²SCAN+rVV10": {"on_each_member's_sign": {"agree": 2, "disagree": 0}, "on_each_pair's_order": {"agree": 1, "disagree": 0}, "mean_difference": 0.065, "mean_absolute_difference_as_percent_of_the_mean_size": 7.1, "mean_absolute_difference_in_changes_between_members_as_percent_of_their_mean_size": 1.3}, "rev-vdW-DF2 against r²SCAN+rVV10": {"on_each_member's_sign": {"agree": 2, "disagree": 0}, "on_each_pair's_order": {"agree": 1, "disagree": 0}, "mean_difference": -0.075, "mean_absolute_difference_as_percent_of_the_mean_size": 8.2, "mean_absolute_difference_in_changes_between_members_as_percent_of_their_mean_size": 14.7}, "ωB97M-V against r²SCAN+rVV10": {"on_each_member's_sign": {"agree": 2, "disagree": 0}, "on_each_pair's_order": {"agree": 1, "disagree": 0}, "mean_difference": -0.045, "mean_absolute_difference_as_percent_of_the_mean_size": 4.9, "mean_absolute_difference_in_changes_between_members_as_percent_of_their_mean_size": 1.3}, "RPBE against r²SCAN+rVV10": {"on_each_member's_sign": {"agree": 2, "disagree": 0}, "on_each_pair's_order": {"agree": 1, "disagree": 0}, "mean_difference": -0.035, "mean_absolute_difference_as_percent_of_the_mean_size": 14.8, "mean_absolute_difference_in_changes_between_members_as_percent_of_their_mean_size": 36.0}}}, {"quantity": "the saddle's energy from the gas, in eV", "methods_and_checks": ["Plane-wave PAW DFT on slabs in the DFT code, with no zero-point terms. A learned potential proposed the structures, r²SCAN+rVV10 converged them, and any other method is a single point on those. This sort of step hasn't been checked against measurements. Where 17 saddles from the same search were set against experiments, mostly for small molecules on silicon and metals, r²SCAN+rVV10's energy from the gas was off by 0.38 eV on average (70% of their mean size), and too low in 16. RPBE has no dispersion term, so can put a state that dispersion binds, as it does a large adsorbed molecule, far too high. The methods' agreement is therefore also counted without it."], "members": [{"member": "F", "note": "Its own record lists a doubt. On its path the gas has already split at other atoms by intermediate 1, at -1.43 eV in r²SCAN+rVV10, and the way on to the named cation is uphill. In its path's product the new halogen also bridges to a second cation, Ga51.", "r²SCAN+rVV10": -0.78, "HSE06-D3(BJ)": -0.6, "rev-vdW-DF2": -0.67, "RPBE": -0.32, "ωB97M-V": -0.59}, {"member": "Cl", "note": "On its path the gas has already split at other atoms by intermediate 1, at -1.93 eV in r²SCAN+rVV10, and the way on to the named cation is uphill. In its path's product the new halogen also bridges to a second cation, Ga52.", "r²SCAN+rVV10": -0.26, "HSE06-D3(BJ)": -0.25, "rev-vdW-DF2": -0.17, "RPBE": 0.28, "ωB97M-V": -0.03}, {"member": "Br", "note": "Only a later part of the step has a saddle. On its path the gas has already split at other atoms by the path's start, at -1.14 eV in r²SCAN+rVV10, and the way on to the named cation is uphill. In its path's product the new halogen also bridges to a second cation, Ga52."}], "agreement": {"margin": 0.03, "all methods but RPBE": {"on_each_member's_sign": {"agree": 1, "disagree": 0, "too_close_to_tell": 1}, "on_each_pair's_order": {"agree": 1, "disagree": 0}}, "all methods": {"on_each_member's_sign": {"agree": 1, "disagree": 1}, "on_each_pair's_order": {"agree": 1, "disagree": 0}}, "HSE06-D3(BJ) against r²SCAN+rVV10": {"on_each_member's_sign": {"agree": 2, "disagree": 0}, "on_each_pair's_order": {"agree": 1, "disagree": 0}, "mean_difference": 0.095, "mean_absolute_difference_as_percent_of_the_mean_size": 18.3, "mean_absolute_difference_in_changes_between_members_as_percent_of_their_mean_size": 32.7}, "rev-vdW-DF2 against r²SCAN+rVV10": {"on_each_member's_sign": {"agree": 2, "disagree": 0}, "on_each_pair's_order": {"agree": 1, "disagree": 0}, "mean_difference": 0.1, "mean_absolute_difference_as_percent_of_the_mean_size": 19.2, "mean_absolute_difference_in_changes_between_members_as_percent_of_their_mean_size": 3.8}, "ωB97M-V against r²SCAN+rVV10": {"on_each_member's_sign": {"agree": 1, "disagree": 0, "too_close_to_tell": 1}, "on_each_pair's_order": {"agree": 1, "disagree": 0}, "mean_difference": 0.21, "mean_absolute_difference_as_percent_of_the_mean_size": 40.4, "mean_absolute_difference_in_changes_between_members_as_percent_of_their_mean_size": 7.7}, "RPBE against r²SCAN+rVV10": {"on_each_member's_sign": {"agree": 1, "disagree": 1}, "on_each_pair's_order": {"agree": 1, "disagree": 0}, "mean_difference": 0.5, "mean_absolute_difference_as_percent_of_the_mean_size": 96.2, "mean_absolute_difference_in_changes_between_members_as_percent_of_their_mean_size": 15.4}}}, {"quantity": "the adsorption energy, in eV", "methods_and_checks": ["Plane-wave PAW DFT on slabs in the DFT code, with no zero-point terms. A learned potential proposed the structures, r²SCAN+rVV10 converged them, and any other method is a single point on those. This sort of step hasn't been checked against measurements. Where 17 saddles from the same search were set against experiments, mostly for small molecules on silicon and metals, r²SCAN+rVV10's energy from the gas was off by 0.38 eV on average (70% of their mean size), and too low in 16. RPBE has no dispersion term, so can put a state that dispersion binds, as it does a large adsorbed molecule, far too high. The methods' agreement is therefore also counted without it."], "members": [{"member": "F", "note": "Its own record lists a doubt. On its path the gas has already split at other atoms by intermediate 1, at -1.43 eV in r²SCAN+rVV10, and the way on to the named cation is uphill. In its path's product the new halogen also bridges to a second cation, Ga51.", "rev-vdW-DF2": -0.72, "RPBE": -0.39, "ωB97M-V": -0.78}, {"member": "Cl", "note": "On its path the gas has already split at other atoms by intermediate 1, at -1.93 eV in r²SCAN+rVV10, and the way on to the named cation is uphill. In its path's product the new halogen also bridges to a second cation, Ga52.", "HSE06-D3(BJ)": -0.69, "rev-vdW-DF2": -0.58, "RPBE": -0.1, "ωB97M-V": -0.62}, {"member": "Br", "note": "Its own record lists a doubt. Its path starts with one bond already parted, for which no saddle was located. On its path the gas has already split at other atoms by the path's start, at -1.14 eV in r²SCAN+rVV10, and the way on to the named cation is uphill. In its path's product the new halogen also bridges to a second cation, Ga52.", "HSE06-D3(BJ)": -0.83, "rev-vdW-DF2": -0.66, "RPBE": -0.12}]}, {"quantity": "the reaction energy, in eV", "methods_and_checks": ["Plane-wave PAW DFT on slabs in the DFT code, with no zero-point terms. A learned potential proposed the structures, r²SCAN+rVV10 converged them, and any other method is a single point on those. This sort of step hasn't been checked against measurements. Where 17 saddles from the same search were set against experiments, mostly for small molecules on silicon and metals, r²SCAN+rVV10's energy from the gas was off by 0.38 eV on average (70% of their mean size), and too low in 16. RPBE has no dispersion term, so can put a state that dispersion binds, as it does a large adsorbed molecule, far too high. The methods' agreement is therefore also counted without it."], "members": [{"member": "F", "note": "Its own record lists a doubt. On its path the gas has already split at other atoms by intermediate 1, at -1.43 eV in r²SCAN+rVV10, and the way on to the named cation is uphill. In its path's product the new halogen also bridges to a second cation, Ga51. Its path ends as *GaF₂–F + H (on 1 P), where F65 is shared with Ga51.", "r²SCAN+rVV10": -0.97, "HSE06-D3(BJ)": -0.74, "rev-vdW-DF2": -0.8, "RPBE": -0.47, "ωB97M-V": -1.0}, {"member": "Cl", "note": "On its path the gas has already split at other atoms by intermediate 1, at -1.93 eV in r²SCAN+rVV10, and the way on to the named cation is uphill. In its path's product the new halogen also bridges to a second cation, Ga52. Its path ends as *GaCl₂–Cl + H (on 1 P), where Cl65 is shared with Ga52.", "r²SCAN+rVV10": -0.94, "HSE06-D3(BJ)": -0.92, "rev-vdW-DF2": -0.81, "RPBE": -0.37, "ωB97M-V": -0.99}, {"member": "Br", "note": "Its own record lists a doubt. On its path the gas has already split at other atoms by the path's start, at -1.14 eV in r²SCAN+rVV10, and the way on to the named cation is uphill. Its path ends as *GaBr₂–Br + H (on 1 P), where Br65 is shared with Ga52. It's to the lowest product found, which is at another bond or site than the path. The path's own is -0.44 eV in r²SCAN+rVV10. The lowest product also has Ga54–Br61 formed, and Ga49–P55 parted, which its energy includes. The lowest product found is another form of *GaBr₂–Br + H (on 1 P).", "r²SCAN+rVV10": -1.06, "HSE06-D3(BJ)": -1.08, "rev-vdW-DF2": -0.91, "RPBE": -0.5, "ωB97M-V": -1.09}], "agreement": {"margin": 0.03, "all methods but RPBE": {"on_each_member's_sign": {"agree": 3, "disagree": 0}, "on_each_pair's_order": {"agree": 2, "disagree": 0, "too_close_to_tell": 1}}, "all methods": {"on_each_member's_sign": {"agree": 3, "disagree": 0}, "on_each_pair's_order": {"agree": 1, "disagree": 1, "too_close_to_tell": 1}}, "HSE06-D3(BJ) against r²SCAN+rVV10": {"on_each_member's_sign": {"agree": 3, "disagree": 0}, "on_each_pair's_order": {"agree": 2, "disagree": 0, "too_close_to_tell": 1}, "mean_difference": 0.0767, "mean_absolute_difference_as_percent_of_the_mean_size": 9.1, "mean_absolute_difference_in_changes_between_members_as_percent_of_their_mean_size": 208.3}, "rev-vdW-DF2 against r²SCAN+rVV10": {"on_each_member's_sign": {"agree": 3, "disagree": 0}, "on_each_pair's_order": {"agree": 2, "disagree": 0, "too_close_to_tell": 1}, "mean_difference": 0.15, "mean_absolute_difference_as_percent_of_the_mean_size": 15.2, "mean_absolute_difference_in_changes_between_members_as_percent_of_their_mean_size": 33.3}, "ωB97M-V against r²SCAN+rVV10": {"on_each_member's_sign": {"agree": 3, "disagree": 0}, "on_each_pair's_order": {"agree": 2, "disagree": 0, "too_close_to_tell": 1}, "mean_difference": -0.0367, "mean_absolute_difference_as_percent_of_the_mean_size": 3.7, "mean_absolute_difference_in_changes_between_members_as_percent_of_their_mean_size": 16.7}, "RPBE against r²SCAN+rVV10": {"on_each_member's_sign": {"agree": 3, "disagree": 0}, "on_each_pair's_order": {"agree": 1, "disagree": 0, "too_close_to_tell": 2}, "mean_difference": 0.543, "mean_absolute_difference_as_percent_of_the_mean_size": 54.9, "mean_absolute_difference_in_changes_between_members_as_percent_of_their_mean_size": 58.3}}}]}